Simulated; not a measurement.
{"material": "amorphous Nb₀.₅Y₀.₅O₁.₇₁N₀.₁₉ on AlGaAs₂", "family": "amorphous insulators on silicon, germanium and other cubic channels", "design": {"channel": "AlGaAs2", "host": "Y", "guest": "Nb", "share": 0.5, "nitrogen": 0.1}, "what": "one periodic stack of amorphous Nb₀.₅Y₀.₅O₁.₇₁N₀.₁₉ and AlGaAs₂(001), with two interfaces", "formula": "Al24Ga24Nb22Y22As40N10O85", "method": "A stack is periodic, with two abrupt interfaces on AlGaAs₂(001), and has no native oxide, interlayer, hydrogen or fixed charge. Both of the channel's faces end in Al and Ga. The insulator has just enough extra anions to take the electrons of the faces' cut bonds. The channel is an unstrained, ordered cell of eight atoms, and not a random alloy. The insulator was melted and quenched between the faces by the learned potential PET-MAD, with every mass set to 25 u, under restraints that keep the channel whole, its back bonds free of anions, the anions apart and the film unpolarised. Then r²SCAN relaxed it for up to about eight steps at one k-point, with the channel's inner planes held, and lined up the two sides by the potentials at their atoms. The insulator's edges are medians over 6 cells of the glass alone, which PET-MAD quenched and r²SCAN relaxed. They are from PBE0 with 1/ε∞ of exact exchange, in one snapshot of PET-MAD's zero-point and 300 K vibrations. The channel's edges are HSE06's at r²SCAN's lattice, with the valence edge raised as spin–orbit coupling raises r²SCAN's. The code is our DFT code, but for the channel's lattice and spin–orbit shift and the glass's ε∞, which are VASP's.", "check_against_measurements": {"summary": "This method failed its check, against internal photoemission from one group on 12 channels and photoemission from seven groups on silicon. Between channels, a change in the insulator's conduction edge over the channel's valence edge was 0.68 eV off (root mean square), where 0.5 was allowed and predicting no change gives 0.70. A change of insulator was 0.69 eV off for electrons, against 0.64, and 0.87 for holes, against 0.92. Without silica, both were about twice as far off as predicting no change. Against internal photoemission, the conduction edges of insulators other than silica lay 0.5 eV too low on silicon, on average, and 0.5 eV too high on germanium. Barriers for holes were 0.7 eV too high on average, and Al₂O₃'s and HfO₂'s on silicon 0.9 to 2.3 eV too high. Nine of the alloy channels weren't compared, SiGe among them. The channel's gap, which the barrier for electrons subtracts, is unchecked, as are the density, the permittivity and the bonds.", "properties": {}}, "caveats": ["The potential feels no long-range field, and it sets where the ions near the interface end up, and so the interface's dipole. Melting eight pairs again in r²SCAN moved their mean barriers by up to 0.7 eV, and the standard errors leave that out.", "A stack has a gap if r²SCAN gives it over 0.3 eV at its one k-point. The others are averaged in, and the mean is unsound if they are the majority.", "By our own rule, a cell is partly crystallised if its cations' strongest Bragg peak is over half a perfect crystal's. Glassy ones have 0.15 to 0.4 of it, and some lie between.", "The hybrid's gaps of these glasses can miss those of real films by about 2 eV either way. Silica's is 9.9 eV against a measured 8.9 (Afanas'ev and Stesmans, 2000)."], "this_stack": {"electron_barrier_ev": 0.223, "hole_barrier_ev": 2.644, "r2scan_gap_at_one_k_point_ev": 1.542}, "mean_of_all_stacks": {"electron_barrier_ev": 0.143, "hole_barrier_ev": 2.723, "percent_with_a_gap": 100.0}, "partly_crystallised": false, "strongest_bragg_peak_of_the_cations": 0.353, "mean_atom_of_the_channel_faces": {"bonds_to_insulator_anions": 1.938, "bonds_to_insulator_cations": 0.0, "bonds_along_the_face": 0.0, "share_with_under_four_bonds": 0.062}, "largest_force_left_ev_angstrom": 0.284, "quench_ps": 13.8, "structure_from_learned_potential": {"lattice_angstrom": [[11.347, 0.0, 0.0], [0.0, 11.347, 0.0], [0.0, 0.0, 31.727]], "sites_fractional": [["Al", 0.9779, 0.9747, 0.4415], ["Ga", 0.2684, 0.2576, 0.4553], ["Al", 0.9599, 0.4963, 0.4527], ["Ga", 0.269, 0.7691, 0.4304], ["Al", 0.4594, 0.9697, 0.4512], ["Ga", 0.7739, 0.2628, 0.4515], ["Al", 0.4631, 0.4772, 0.4583], ["Ga", 0.7699, 0.7507, 0.4407], ["As", 0.1172, 0.3727, 0.4114], ["As", 0.3735, 0.1226, 0.4049], ["As", 0.1167, 0.8719, 0.3959], ["As", 0.3782, 0.6102, 0.4021], ["As", 0.6148, 0.3721, 0.4105], ["As", 0.8708, 0.1235, 0.4021], ["As", 0.6187, 0.8752, 0.4067], ["As", 0.873, 0.6154, 0.3962], ["Al", 0.002, 0.2512, 0.3605], ["Ga", 0.2505, 0.0044, 0.3567], ["Al", 0.9945, 0.7423, 0.3542], ["Ga", 0.241, 0.489, 0.3602], ["Al", 0.501, 0.2494, 0.3602], ["Ga", 0.7438, 0.9997, 0.3587], ["Al", 0.5009, 0.7468, 0.3586], ["Ga", 0.737, 0.4906, 0.3589], ["As", 0.1246, 0.125, 0.3129], ["As", 0.3754, 0.375, 0.3129], ["As", 0.1246, 0.625, 0.3129], ["As", 0.3754, 0.875, 0.3129], ["As", 0.6246, 0.125, 0.3129], ["As", 0.8754, 0.375, 0.3129], ["As", 0.6246, 0.625, 0.3129], ["As", 0.8754, 0.875, 0.3129], ["Al", 0.0, 0.0, 0.2682], ["Ga", 0.25, 0.25, 0.2682], ["Al", 0.0, 0.5, 0.2682], ["Ga", 0.25, 0.75, 0.2682], ["Al", 0.5, 0.0, 0.2682], ["Ga", 0.75, 0.25, 0.2682], ["Al", 0.5, 0.5, 0.2682], ["Ga", 0.75, 0.75, 0.2682], ["As", 0.1246, 0.375, 0.2235], ["As", 0.3754, 0.125, 0.2235], ["As", 0.1246, 0.875, 0.2235], ["As", 0.3754, 0.625, 0.2235], ["As", 0.6246, 0.375, 0.2235], ["As", 0.8754, 0.125, 0.2235], ["As", 0.6246, 0.875, 0.2235], ["As", 0.8754, 0.625, 0.2235], ["Al", 0.0, 0.25, 0.1788], ["Ga", 0.25, 0.0, 0.1788], ["Al", 0.0, 0.75, 0.1788], ["Ga", 0.25, 0.5, 0.1788], ["Al", 0.5, 0.25, 0.1788], ["Ga", 0.75, 0.0, 0.1788], ["Al", 0.5, 0.75, 0.1788], ["Ga", 0.75, 0.5, 0.1788], ["As", 0.1246, 0.125, 0.1341], ["As", 0.3754, 0.375, 0.1341], ["As", 0.1246, 0.625, 0.1341], ["As", 0.3754, 0.875, 0.1341], ["As", 0.6246, 0.125, 0.1341], ["As", 0.8754, 0.375, 0.1341], ["As", 0.6246, 0.625, 0.1341], ["As", 0.8754, 0.875, 0.1341], ["Al", 0.0008, 0.9996, 0.0857], ["Ga", 0.2506, 0.2505, 0.088], ["Al", 0.0013, 0.5014, 0.0884], ["Ga", 0.2486, 0.752, 0.0879], ["Al", 0.5, 0.0015, 0.0903], ["Ga", 0.7504, 0.2487, 0.0868], ["Al", 0.4976, 0.5027, 0.0869], ["Ga", 0.7491, 0.7539, 0.0885], ["As", 0.1328, 0.3842, 0.0412], ["As", 0.3762, 0.1223, 0.046], ["As", 0.1312, 0.876, 0.0399], ["As", 0.3798, 0.639, 0.0391], ["As", 0.6152, 0.3706, 0.0421], ["As", 0.8802, 0.1285, 0.038], ["As", 0.631, 0.8892, 0.045], ["As", 0.8769, 0.6304, 0.0435], ["Al", 0.9911, 0.2798, 0.996], ["Ga", 0.2822, 0.9854, 0.9962], ["Al", 0.0141, 0.7398, 0.9967], ["Ga", 0.2385, 0.5332, 0.9924], ["Al", 0.4965, 0.2346, 0.9955], ["Ga", 0.7261, 0.0315, 0.9937], ["Al", 0.4907, 0.7943, 0.9988], ["Ga", 0.7657, 0.4801, 0.0053], ["O", 0.4173, 0.9078, 0.9715], ["O", 0.1541, 0.1441, 0.8682], ["O", 0.117, 0.9598, 0.8089], ["O", 0.9335, 0.1377, 0.8085], ["O", 0.5035, 0.2987, 0.5323], ["O", 0.8582, 0.8772, 0.5437], ["O", 0.3885, 0.9372, 0.7446], ["Nb", 0.9611, 0.7583, 0.518], ["O", 0.9534, 0.7373, 0.7839], ["O", 0.6954, 0.7593, 0.7274], ["O", 0.065, 0.0501, 0.4778], ["Y", 0.9375, 0.3011, 0.7652], ["Nb", 0.1636, 0.0101, 0.5229], ["O", 0.7378, 0.1709, 0.6687], ["O", 0.6537, 0.2195, 0.5946], ["O", 0.1845, 0.2074, 0.6353], ["Nb", 0.7561, 0.6289, 0.7012], ["O", 0.7624, 0.415, 0.6401], ["O", 0.991, 0.9989, 0.8945], ["O", 0.594, 0.9135, 0.794], ["Y", 0.4979, 0.576, 0.752], ["Nb", 0.3698, 0.7972, 0.5283], ["Y", 0.3524, 0.458, 0.5513], ["Y", 0.3779, 0.1913, 0.6492], ["O", 0.1914, 0.5576, 0.8518], ["O", 0.0876, 0.0781, 0.5656], ["O", 0.1904, 0.7403, 0.7307], ["Y", 0.9058, 0.6108, 0.8416], ["O", 0.8509, 0.2087, 0.8905], ["Nb", 0.2827, 0.8536, 0.7074], ["O", 0.9889, 0.3952, 0.6314], ["O", 0.4336, 0.7338, 0.706], ["O", 0.5574, 0.3735, 0.7608], ["N", 0.2833, 0.1477, 0.5059], ["O", 0.0237, 0.3317, 0.8592], ["O", 0.8359, 0.6712, 0.6525], ["Y", 0.2607, 0.0644, 0.7762], ["Nb", 0.6611, 0.6481, 0.9203], ["Y", 0.7245, 0.0746, 0.812], ["O", 0.6681, 0.4707, 0.5581], ["Nb", 0.4744, 0.8465, 0.827], ["Y", 0.0333, 0.2665, 0.5748], ["Nb", 0.6333, 0.6412, 0.5347], ["O", 0.3454, 0.3912, 0.4766], ["O", 0.5116, 0.0373, 0.6649], ["O", 0.653, 0.1005, 0.7467], ["O", 0.7221, 0.9348, 0.6625], ["Nb", 0.9843, 0.1494, 0.8653], ["O", 0.2913, 0.6633, 0.5438], ["Nb", 0.6521, 0.0641, 0.6349], ["Y", 0.0633, 0.0728, 0.6576], ["O", 0.8736, 0.3736, 0.9843], ["Nb", 0.2784, 0.3834, 0.7384], ["N", 0.0198, 0.7744, 0.8653], ["N", 0.4553, 0.5983, 0.6143], ["O", 0.0199, 0.4846, 0.797], ["O", 0.661, 0.5585, 0.7917], ["O", 0.3415, 0.9439, 0.8324], ["Y", 0.7169, 0.9825, 0.5169], ["Y", 0.1959, 0.9553, 0.8858], ["Nb", 0.1442, 0.6332, 0.909], ["O", 0.497, 0.5555, 0.5043], ["N", 0.3526, 0.8556, 0.4704], ["O", 0.2921, 0.8133, 0.6487], ["O", 0.022, 0.8914, 0.6291], ["N", 0.5273, 0.3743, 0.8503], ["Y", 0.3886, 0.5244, 0.8594], ["O", 0.3649, 0.4928, 0.6979], ["Nb", 0.3609, 0.6387, 0.6574], ["O", 0.8836, 0.866, 0.4626], ["O", 0.7858, 0.4631, 0.8584], ["O", 0.2048, 0.6057, 0.6347], ["Y", 0.0534, 0.6069, 0.7444], ["N", 0.792, 0.3329, 0.7193], ["Nb", 0.437, 0.1493, 0.5327], ["O", 0.7248, 0.6823, 0.5825], ["O", 0.9933, 0.5512, 0.8994], ["Y", 0.8327, 0.8379, 0.6115], ["Y", 0.852, 0.5274, 0.5954], ["Nb", 0.665, 0.4131, 0.819], ["O", 0.9922, 0.6153, 0.4861], ["O", 0.5325, 0.7881, 0.5372], ["O", 0.3931, 0.1821, 0.8009], ["O", 0.428, 0.1087, 0.5875], ["O", 0.1626, 0.2988, 0.7826], ["O", 0.7471, 0.2766, 0.7987], ["Y", 0.5659, 0.4341, 0.636], ["Y", 0.1837, 0.4103, 0.6387], ["O", 0.0507, 0.2729, 0.9451], ["Y", 0.5845, 0.9213, 0.7219], ["O", 0.3829, 0.3636, 0.6154], ["O", 0.6131, 0.5458, 0.6933], ["O", 0.737, 0.5217, 0.9469], ["O", 0.9438, 0.8093, 0.9544], ["Nb", 0.87, 0.2913, 0.6634], ["O", 0.5845, 0.7251, 0.9626], ["O", 0.4385, 0.6886, 0.8112], ["O", 0.8704, 0.383, 0.4672], ["O", 0.2631, 0.5266, 0.9322], ["O", 0.3301, 0.4715, 0.7863], ["N", 0.1023, 0.8388, 0.5211], ["O", 0.8801, 0.5573, 0.7288], ["O", 0.1744, 0.3983, 0.5688], ["O", 0.1412, 0.4445, 0.714], ["O", 0.3895, 0.2957, 0.9644], ["Nb", 0.1511, 0.3966, 0.832], ["O", 0.5387, 0.2851, 0.6797], ["O", 0.8333, 0.9278, 0.8404], ["O", 0.9885, 0.2221, 0.7028], ["O", 0.5965, 0.129, 0.9741], ["O", 0.1117, 0.6396, 0.9722], ["O", 0.2873, 0.3453, 0.8638], ["O", 0.7817, 0.7284, 0.8889], ["O", 0.2178, 0.0434, 0.9476], ["Nb", 0.7064, 0.2989, 0.5479], ["O", 0.292, 0.9159, 0.559], ["Y", 0.8913, 0.3873, 0.9153], ["O", 0.5479, 0.5921, 0.8869], ["Nb", 0.9836, 0.8657, 0.82], ["Nb", 0.8629, 0.8795, 0.9096], ["Y", 0.2407, 0.2342, 0.9297], ["O", 0.1869, 0.9921, 0.7087], ["N", 0.7459, 0.9613, 0.937], ["Nb", 0.644, 0.2642, 0.7267], ["Y", 0.539, 0.0102, 0.9214], ["O", 0.8647, 0.3485, 0.5582], ["O", 0.5892, 0.1161, 0.8578], ["O", 0.6873, 0.9851, 0.5832], ["O", 0.9245, 0.1695, 0.6237], ["O", 0.3098, 0.2349, 0.7177], ["O", 0.9745, 0.6848, 0.5738], ["O", 0.3914, 0.1298, 0.8972], ["N", 0.7353, 0.686, 0.494], ["Nb", 0.4559, 0.2174, 0.8519], ["N", 0.7317, 0.1856, 0.5042], ["Y", 0.144, 0.7731, 0.5974], ["O", 0.2334, 0.7668, 0.9033], ["O", 0.536, 0.8502, 0.8799], ["O", 0.5208, 0.0286, 0.4988]]}, "structure_after_r2scan": {"lattice_angstrom": [[11.347, 0.0, 0.0], [0.0, 11.347, 0.0], [0.0, 0.0, 31.727]], "sites_fractional": [["Al", 0.9845, 0.9729, 0.4439], ["Ga", 0.2795, 0.2634, 0.4575], ["Al", 0.9584, 0.4914, 0.4556], ["Ga", 0.2735, 0.7693, 0.4324], ["Al", 0.4705, 0.9731, 0.4505], ["Ga", 0.777, 0.2544, 0.4527], ["Al", 0.4804, 0.4818, 0.4596], ["Ga", 0.775, 0.7503, 0.4453], ["As", 0.1211, 0.3736, 0.4141], ["As", 0.377, 0.1252, 0.4057], ["As", 0.1202, 0.8704, 0.3973], ["As", 0.3829, 0.6108, 0.4037], ["As", 0.6207, 0.3691, 0.4112], ["As", 0.8763, 0.1206, 0.4031], ["As", 0.6254, 0.8726, 0.4077], ["As", 0.8756, 0.6158, 0.3994], ["Al", 0.005, 0.2521, 0.3612], ["Ga", 0.252, 0.0054, 0.3573], ["Al", 0.9955, 0.7425, 0.3552], ["Ga", 0.2429, 0.4913, 0.361], ["Al", 0.5024, 0.2505, 0.3602], ["Ga", 0.747, 0.9998, 0.3589], ["Al", 0.5025, 0.7475, 0.359], ["Ga", 0.7398, 0.4922, 0.3596], ["As", 0.1246, 0.125, 0.3129], ["As", 0.3754, 0.375, 0.3129], ["As", 0.1246, 0.625, 0.3129], ["As", 0.3754, 0.875, 0.3129], ["As", 0.6246, 0.125, 0.3129], ["As", 0.8754, 0.375, 0.3129], ["As", 0.6246, 0.625, 0.3129], ["As", 0.8754, 0.875, 0.3129], ["Al", 0.0, 0.0, 0.2682], ["Ga", 0.25, 0.25, 0.2682], ["Al", 0.0, 0.5, 0.2682], ["Ga", 0.25, 0.75, 0.2682], ["Al", 0.5, 0.0, 0.2682], ["Ga", 0.75, 0.25, 0.2682], ["Al", 0.5, 0.5, 0.2682], ["Ga", 0.75, 0.75, 0.2682], ["As", 0.1246, 0.375, 0.2235], ["As", 0.3754, 0.125, 0.2235], ["As", 0.1246, 0.875, 0.2235], ["As", 0.3754, 0.625, 0.2235], ["As", 0.6246, 0.375, 0.2235], ["As", 0.8754, 0.125, 0.2235], ["As", 0.6246, 0.875, 0.2235], ["As", 0.8754, 0.625, 0.2235], ["Al", 0.0, 0.25, 0.1788], ["Ga", 0.25, 0.0, 0.1788], ["Al", 0.0, 0.75, 0.1788], ["Ga", 0.25, 0.5, 0.1788], ["Al", 0.5, 0.25, 0.1788], ["Ga", 0.75, 0.0, 0.1788], ["Al", 0.5, 0.75, 0.1788], ["Ga", 0.75, 0.5, 0.1788], ["As", 0.1246, 0.125, 0.1341], ["As", 0.3754, 0.375, 0.1341], ["As", 0.1246, 0.625, 0.1341], ["As", 0.3754, 0.875, 0.1341], ["As", 0.6246, 0.125, 0.1341], ["As", 0.8754, 0.375, 0.1341], ["As", 0.6246, 0.625, 0.1341], ["As", 0.8754, 0.875, 0.1341], ["Al", 0.0003, 0.0017, 0.0852], ["Ga", 0.2485, 0.2506, 0.0884], ["Al", 0.9988, 0.501, 0.0874], ["Ga", 0.2481, 0.7526, 0.0878], ["Al", 0.4992, 0.0017, 0.0912], ["Ga", 0.7506, 0.251, 0.0864], ["Al", 0.4977, 0.5039, 0.0865], ["Ga", 0.7489, 0.7529, 0.0889], ["As", 0.1225, 0.373, 0.0401], ["As", 0.376, 0.1234, 0.0477], ["As", 0.1315, 0.8793, 0.0399], ["As", 0.3758, 0.6365, 0.0393], ["As", 0.6203, 0.3755, 0.0414], ["As", 0.8775, 0.1302, 0.0362], ["As", 0.6289, 0.8884, 0.0468], ["As", 0.8762, 0.6338, 0.0427], ["Al", 0.9811, 0.2774, 0.9893], ["Ga", 0.2833, 0.9899, 0.9966], ["Al", 0.0129, 0.7455, 0.996], ["Ga", 0.2276, 0.5233, 0.9989], ["Al", 0.4973, 0.2369, 0.9987], ["Ga", 0.72, 0.0292, 0.9951], ["Al", 0.4879, 0.7948, 0.0002], ["Ga", 0.7671, 0.4877, 0.0017], ["O", 0.417, 0.9092, 0.9729], ["O", 0.1619, 0.154, 0.8725], ["O", 0.1366, 0.9737, 0.8115], ["O", 0.9512, 0.1254, 0.8161], ["O", 0.5256, 0.2971, 0.5329], ["O", 0.87, 0.8693, 0.5508], ["O", 0.4101, 0.9268, 0.7478], ["Nb", 0.9674, 0.754, 0.5207], ["O", 0.9563, 0.7843, 0.7793], ["O", 0.6813, 0.745, 0.7357], ["O", 0.0764, 0.0483, 0.4788], ["Y", 0.9623, 0.2772, 0.7681], ["Nb", 0.1796, 0.0047, 0.5218], ["O", 0.7686, 0.174, 0.671], ["O", 0.6777, 0.2157, 0.5964], ["O", 0.2067, 0.207, 0.6293], ["Nb", 0.7719, 0.6246, 0.7148], ["O", 0.7945, 0.412, 0.6391], ["O", 0.9876, 0.0189, 0.9006], ["O", 0.6122, 0.9267, 0.7967], ["Y", 0.5044, 0.6043, 0.7455], ["Nb", 0.3956, 0.7988, 0.5265], ["Y", 0.3747, 0.4626, 0.5511], ["Y", 0.4029, 0.1966, 0.6477], ["O", 0.2325, 0.5696, 0.8598], ["O", 0.1081, 0.0631, 0.5674], ["O", 0.2022, 0.7638, 0.726], ["Y", 0.9178, 0.6407, 0.8344], ["O", 0.8458, 0.2377, 0.8856], ["Nb", 0.3098, 0.8613, 0.7025], ["O", 0.0197, 0.3918, 0.6309], ["O", 0.4568, 0.7529, 0.6982], ["O", 0.5964, 0.3772, 0.7587], ["N", 0.2927, 0.1532, 0.508], ["O", 0.0343, 0.3501, 0.8507], ["O", 0.8953, 0.6785, 0.6809], ["Y", 0.2858, 0.0463, 0.7798], ["Nb", 0.6568, 0.6673, 0.9196], ["Y", 0.734, 0.0924, 0.8177], ["O", 0.6958, 0.4645, 0.5588], ["Nb", 0.4919, 0.86, 0.8296], ["Y", 0.0702, 0.257, 0.5744], ["Nb", 0.6526, 0.6387, 0.542], ["O", 0.3625, 0.3958, 0.4787], ["O", 0.5349, 0.0406, 0.6671], ["O", 0.6789, 0.1081, 0.7479], ["O", 0.7477, 0.9347, 0.6687], ["Nb", 0.995, 0.1693, 0.8756], ["O", 0.3152, 0.6655, 0.5396], ["Nb", 0.6791, 0.0627, 0.6387], ["Y", 0.0922, 0.0702, 0.6556], ["O", 0.8744, 0.3827, 0.9785], ["Nb", 0.2696, 0.4213, 0.7345], ["N", 0.0203, 0.8091, 0.8624], ["N", 0.4927, 0.6037, 0.6085], ["O", 0.0745, 0.5507, 0.7981], ["O", 0.6041, 0.5614, 0.8033], ["O", 0.3592, 0.9565, 0.8402], ["Y", 0.7231, 0.9621, 0.5216], ["Y", 0.1893, 0.9532, 0.8885], ["Nb", 0.1594, 0.6233, 0.9141], ["O", 0.5235, 0.558, 0.5061], ["N", 0.3659, 0.8578, 0.47], ["O", 0.3111, 0.8203, 0.6432], ["O", 0.0432, 0.8861, 0.6323], ["N", 0.5554, 0.3627, 0.8509], ["Y", 0.4284, 0.5318, 0.8447], ["O", 0.3791, 0.526, 0.693], ["Nb", 0.3893, 0.6502, 0.6486], ["O", 0.8888, 0.8679, 0.4679], ["O", 0.7998, 0.4881, 0.8501], ["O", 0.2396, 0.6071, 0.6246], ["Y", 0.044, 0.6505, 0.7369], ["N", 0.8316, 0.3413, 0.7189], ["Nb", 0.4506, 0.1519, 0.5321], ["O", 0.7519, 0.6664, 0.5917], ["O", 0.0095, 0.5674, 0.8932], ["Y", 0.8592, 0.8257, 0.6179], ["Y", 0.8846, 0.5084, 0.5903], ["Nb", 0.677, 0.4158, 0.8156], ["O", 0.99, 0.604, 0.4925], ["O", 0.5586, 0.7945, 0.5401], ["O", 0.3987, 0.1872, 0.7978], ["O", 0.444, 0.108, 0.5865], ["O", 0.1669, 0.3386, 0.7768], ["O", 0.774, 0.2807, 0.7963], ["Y", 0.5977, 0.4351, 0.6344], ["Y", 0.215, 0.4116, 0.6382], ["O", 0.0385, 0.2646, 0.9367], ["Y", 0.6048, 0.9281, 0.7257], ["O", 0.4113, 0.3676, 0.6149], ["O", 0.6397, 0.5425, 0.694], ["O", 0.7414, 0.5398, 0.9439], ["O", 0.9445, 0.8153, 0.9534], ["Nb", 0.9041, 0.2907, 0.6635], ["O", 0.5923, 0.7313, 0.9669], ["O", 0.4423, 0.7167, 0.8082], ["O", 0.8634, 0.3815, 0.4704], ["O", 0.2414, 0.4926, 0.9401], ["O", 0.3547, 0.4977, 0.7783], ["N", 0.1086, 0.8358, 0.5208], ["O", 0.8588, 0.5722, 0.7605], ["O", 0.2001, 0.3981, 0.5682], ["O", 0.1436, 0.4953, 0.7083], ["O", 0.3861, 0.3016, 0.9711], ["Nb", 0.1633, 0.4308, 0.8302], ["O", 0.5684, 0.2864, 0.6795], ["O", 0.8285, 0.9429, 0.8455], ["O", 0.0176, 0.2099, 0.7039], ["O", 0.5925, 0.129, 0.9762], ["O", 0.1086, 0.6362, 0.9765], ["O", 0.3048, 0.3556, 0.8547], ["O", 0.7849, 0.7365, 0.8871], ["O", 0.2236, 0.0531, 0.9481], ["Nb", 0.7302, 0.2888, 0.548], ["O", 0.3063, 0.9093, 0.5573], ["Y", 0.8851, 0.4151, 0.9091], ["O", 0.5359, 0.5967, 0.8941], ["Nb", 0.9846, 0.9056, 0.8192], ["Nb", 0.86, 0.8877, 0.9089], ["Y", 0.2484, 0.251, 0.9306], ["O", 0.235, 0.0126, 0.704], ["N", 0.7419, 0.9624, 0.9387], ["Nb", 0.681, 0.2674, 0.7252], ["Y", 0.5345, 0.0157, 0.9225], ["O", 0.8924, 0.3323, 0.5584], ["O", 0.5818, 0.1096, 0.8581], ["O", 0.7054, 0.979, 0.5889], ["O", 0.9519, 0.1671, 0.6241], ["O", 0.3063, 0.2996, 0.6998], ["O", 0.991, 0.6843, 0.5783], ["O", 0.4009, 0.1562, 0.9009], ["N", 0.7516, 0.6918, 0.5013], ["Nb", 0.4563, 0.2234, 0.8507], ["N", 0.7438, 0.1711, 0.506], ["Y", 0.1637, 0.7759, 0.5943], ["O", 0.2265, 0.7691, 0.9134], ["O", 0.5513, 0.8437, 0.8833], ["O", 0.5301, 0.0269, 0.4992]]}, "definitions": "The barrier for holes is the channel's valence edge less the insulator's, and that for electrons is the insulator's conduction edge less the channel's. By our own rule, the glass's valence edge passes over one filled level for every 20 anions, which in oxides usually puts it 0.2 to 0.7 eV under the highest, and with nitrogen can put it further. Its conduction edge passes over up to as many empty levels that are spread over fewer than ten atoms.", "run_times": ["r²SCAN and HSE06 on the channel's crystal in our DFT code (8 atoms): 41 s on 16 vCPUs (AMD EPYC).", "melt, quench and vibrations of the glass with PET-MAD, 6 runs (99 atoms): 1,656 to 3,267 s each on 4 vCPUs (AMD EPYC).", "r²SCAN relaxation of the glass in our DFT code, 6 runs (99 atoms): 288 to 817 s each on 16 vCPUs (AMD EPYC, Intel Xeon).", "levels of the glass in our DFT code, once with HSE06 and twice with dielectric-dependent PBE0, 6 runs (99 atoms): 209 to 540 s each on 16 vCPUs (AMD EPYC, Intel Xeon).", "melt and quench of the insulator on the channel with PET-MAD, 10 runs (227 atoms): 966 to 1,343 s each on 16 vCPUs (AMD EPYC).", "r²SCAN relaxation of the stack in our DFT code, 10 runs (227 atoms): 185 to 435 s each on 16 vCPUs (AMD EPYC, Intel Xeon)."]}